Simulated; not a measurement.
{"material": "amorphous Sc₀.₉Ba₀.₁O₁.₄₅ on GaN", "family": "amorphous insulators on GaN and silicon carbide", "design": {"channel": "GaN", "host": "Sc", "guest": "Ba", "share": 0.1, "nitrogen": 0}, "what": "one cell of amorphous Sc₀.₉Ba₀.₁O₁.₄₅", "formula": "Ba4Sc38O61", "method": "Quenched from the melt with the learned potential PET-MAD, which also gave the vibrations, and relaxed with its cell in r²SCAN (our DFT code). The gap with vibrations is from one snapshot, so its difference from the gap at rest is noisy. A gap is at Γ. It passes over one filled level for every 20 anions, and up to as many empty ones that are spread over fewer than ten atoms. Our DFT code is version 0.2.0, and VASP is version 6.6.1, in our patched build r10. PET-MAD gives forces in two ways, as the gradient of its energy and by a quicker direct prediction, which needn't agree with it. This cell was quenched with the gradient, and the glasses in the method's own check against measurements with the direct forces. The optical permittivity is from r²SCAN in VASP.", "check_against_measurements": {"summary": "Barriers for holes were compared with 18 photoemission values from three groups, mostly of simple oxides on GaN. A change of insulator within one group's values was 0.63 eV off, against 1.03 eV for predicting no change, but among the metal oxides alone it was hardly better than predicting no change. Barriers for electrons failed the same check (1.6 eV off, no better than no change), and oxynitrides, the interface's own dipole and the other properties are unchecked.", "properties": {"barrier for holes": {"bar": "missed, with an error in a change of 0.63 eV, where 0.5 was allowed and predicting no change gives 1.03", "least_change_taken_as_resolved": "0.65 eV"}}, "failed": {"barrier for electrons": "an error in a change of 1.63 eV, against a bar of 0.50 and 1.60 for predicting no change"}}, "known_limit": "Against 12 measured cases on GaN and SiC, ten of this method's conduction edges were within about 0.8 eV, as often high as low. MgO's was about 3 eV too low, and that of an oxide of Al and Ti 1.5 eV too high. So a change in the barrier for electrons between insulators was no better than predicting none.", "caveats": ["By our own rule, a cell is partly crystallised if its cations' strongest Bragg peak is over half a perfect crystal's. Glassy ones have 0.15 to 0.4 of it, and some lie between.", "The hybrid's gaps of these glasses can miss those of real films by about 2 eV either way. Silica's is 9.9 eV against a measured 8.9 (Afanas'ev and Stesmans, 2000), and MgO's barriers on GaN are 2.3 eV for holes and 0.1 for electrons, against a measured 1.2 and 2.8 (Supardan and colleagues, 2019)."], "quench_ps": 13.8, "partly_crystallised": false, "density_g_cm3": 3.851, "optical_permittivity_zz": 4.067, "gap_ev": {"r2scan": 4.339, "hse06": 5.444, "dielectric_dependent_pbe0": 6.155, "dielectric_dependent_pbe0_with_vibrations": 5.971}, "cations": {"Ba": {"anions_around": 7.25, "median_bond_angstrom": 2.841}, "Sc": {"anions_around": 5.5, "median_bond_angstrom": 2.086}}, "largest_force_left_ev_angstrom": 0.034, "structure_from_learned_potential": {"lattice_angstrom": [[11.194, 0.0, 0.0], [0.0, 11.194, 0.0], [0.0, 0.0, 11.194]], "sites_fractional": [["O", 0.7153, 0.0466, 0.8806], ["Sc", 0.477, 0.2489, 0.6378], ["Sc", 0.5785, 0.5004, 0.548], ["O", 0.0574, 0.0065, 0.2154], ["Sc", 0.5918, 0.3295, 0.3086], ["O", 0.1433, 0.1186, 0.6057], ["O", 0.5101, 0.1695, 0.2604], ["Sc", 0.8811, 0.0637, 0.988], ["O", 0.304, 0.076, 0.1017], ["O", 0.9084, 0.4736, 0.7549], ["Sc", 0.2035, 0.717, 0.3029], ["O", 0.5545, 0.3211, 0.4889], ["O", 0.4504, 0.1004, 0.5479], ["O", 0.7584, 0.4213, 0.5701], ["Sc", 0.8044, 0.0201, 0.712], ["Sc", 0.3915, 0.9144, 0.0995], ["O", 0.444, 0.41, 0.2084], ["O", 0.2476, 0.216, 0.309], ["Sc", 0.6503, 0.8488, 0.4559], ["O", 0.4707, 0.1356, 0.7844], ["O", 0.0364, 0.7642, 0.2372], ["Sc", 0.1404, 0.0065, 0.7478], ["O", 0.8631, 0.7784, 0.447], ["Sc", 0.3692, 0.2346, 0.1745], ["O", 0.6794, 0.222, 0.7025], ["O", 0.6789, 0.773, 0.9874], ["O", 0.6188, 0.5095, 0.3678], ["O", 0.8579, 0.1285, 0.5716], ["O", 0.9899, 0.1947, 0.051], ["O", 0.4192, 0.9647, 0.9298], ["Sc", 0.6836, 0.7491, 0.7098], ["Sc", 0.3728, 0.4906, 0.7468], ["Sc", 0.6979, 0.7965, 0.1663], ["O", 0.0636, 0.8499, 0.7018], ["O", 0.7687, 0.1371, 0.1082], ["O", 0.3955, 0.7468, 0.0018], ["O", 0.318, 0.341, 0.6457], ["Sc", 0.9795, 0.5668, 0.2379], ["O", 0.3067, 0.9254, 0.7024], ["Sc", 0.7661, 0.6288, 0.3819], ["Sc", 0.6594, 0.0783, 0.229], ["O", 0.9568, 0.0371, 0.8188], ["O", 0.6632, 0.6786, 0.5424], ["O", 0.2166, 0.3035, 0.0754], ["O", 0.6655, 0.9345, 0.6177], ["Sc", 0.7284, 0.2466, 0.5273], ["Ba", 0.2524, 0.4186, 0.4149], ["O", 0.4412, 0.4984, 0.9172], ["Sc", 0.938, 0.4694, 0.5687], ["Sc", 0.8524, 0.2845, 0.1894], ["Sc", 0.1096, 0.1751, 0.199], ["O", 0.7469, 0.9333, 0.2994], ["Sc", 0.479, 0.9718, 0.6584], ["Sc", 0.1001, 0.2943, 0.9542], ["O", 0.2656, 0.6435, 0.7867], ["Sc", 0.006, 0.1492, 0.4828], ["O", 0.044, 0.6116, 0.5992], ["O", 0.0524, 0.3331, 0.5549], ["Sc", 0.3502, 0.1302, 0.9278], ["Sc", 0.0796, 0.5782, 0.7728], ["O", 0.5289, 0.8072, 0.7922], ["O", 0.9531, 0.4318, 0.1251], ["O", 0.5807, 0.5862, 0.0923], ["O", 0.157, 0.553, 0.2541], ["Sc", 0.1, 0.8827, 0.1036], ["Sc", 0.3624, 0.7234, 0.5207], ["O", 0.6881, 0.359, 0.9185], ["O", 0.5733, 0.9409, 0.121], ["Ba", 0.8245, 0.5668, 0.9879], ["O", 0.0195, 0.9648, 0.4542], ["Sc", 0.617, 0.2006, 0.8733], ["Sc", 0.9314, 0.8989, 0.3183], ["Sc", 0.5374, 0.6556, 0.9316], ["Ba", 0.2486, 0.5512, 0.0341], ["Sc", 0.5091, 0.5924, 0.2581], ["Sc", 0.3141, 0.8139, 0.8462], ["O", 0.4781, 0.2393, 0.0032], ["O", 0.1976, 0.7778, 0.4711], ["O", 0.1639, 0.8945, 0.9222], ["Sc", 0.598, 0.9175, 0.932], ["Sc", 0.5584, 0.4059, 0.0457], ["O", 0.0226, 0.6681, 0.9117], ["O", 0.9842, 0.2248, 0.3141], ["Sc", 0.028, 0.7888, 0.5442], ["O", 0.1543, 0.4181, 0.826], ["O", 0.5399, 0.416, 0.7068], ["O", 0.9269, 0.8984, 0.0306], ["O", 0.8237, 0.838, 0.765], ["Ba", 0.2834, 0.0163, 0.4257], ["O", 0.4714, 0.8592, 0.5019], ["O", 0.7336, 0.2162, 0.3454], ["O", 0.367, 0.6464, 0.3548], ["O", 0.6717, 0.5961, 0.8024], ["Sc", 0.976, 0.8359, 0.8613], ["O", 0.6087, 0.7393, 0.308], ["O", 0.2603, 0.838, 0.1902], ["Sc", 0.1624, 0.2795, 0.6881], ["Sc", 0.726, 0.4246, 0.7559], ["O", 0.8181, 0.6663, 0.2092], ["O", 0.4129, 0.5686, 0.5858], ["O", 0.693, 0.3711, 0.1646], ["O", 0.9083, 0.5209, 0.3923], ["O", 0.1874, 0.1717, 0.8441]]}, "structure_after_r2scan": {"lattice_angstrom": [[11.054, 0.023, 0.204], [0.023, 11.204, -0.128], [0.204, -0.128, 11.265]], "sites_fractional": [["O", 0.7112, 0.0461, 0.8773], ["Sc", 0.4734, 0.2517, 0.64], ["Sc", 0.5777, 0.5013, 0.5484], ["O", 0.0487, 0.002, 0.2114], ["Sc", 0.5897, 0.3273, 0.3099], ["O", 0.1476, 0.1194, 0.6065], ["O", 0.5009, 0.1656, 0.2673], ["Sc", 0.8805, 0.065, 0.9856], ["O", 0.2925, 0.0765, 0.1102], ["O", 0.9104, 0.47, 0.7498], ["Sc", 0.2066, 0.7212, 0.3063], ["O", 0.5527, 0.3225, 0.4888], ["O", 0.4656, 0.0996, 0.5485], ["O", 0.7596, 0.4161, 0.5678], ["Sc", 0.8068, 0.0203, 0.7083], ["Sc", 0.3861, 0.9189, 0.0966], ["O", 0.4465, 0.4075, 0.2147], ["O", 0.2386, 0.2174, 0.3141], ["Sc", 0.6573, 0.8422, 0.4569], ["O", 0.4555, 0.1481, 0.7874], ["O", 0.036, 0.759, 0.2352], ["Sc", 0.1451, 0.0117, 0.7478], ["O", 0.8593, 0.776, 0.4447], ["Sc", 0.3666, 0.2373, 0.1802], ["O", 0.67, 0.2219, 0.6997], ["O", 0.6844, 0.7705, 0.9852], ["O", 0.6193, 0.5059, 0.3673], ["O", 0.8602, 0.1333, 0.5723], ["O", 0.9802, 0.201, 0.0592], ["O", 0.4211, 0.9762, 0.9313], ["Sc", 0.6885, 0.747, 0.7071], ["Sc", 0.3678, 0.4916, 0.7489], ["Sc", 0.7005, 0.7893, 0.1642], ["O", 0.0742, 0.8515, 0.702], ["O", 0.7602, 0.1227, 0.1129], ["O", 0.3989, 0.754, 0.9952], ["O", 0.3131, 0.3434, 0.6464], ["Sc", 0.9908, 0.568, 0.2286], ["O", 0.3126, 0.9235, 0.701], ["Sc", 0.7693, 0.6215, 0.376], ["Sc", 0.6482, 0.066, 0.2347], ["O", 0.9561, 0.0372, 0.8167], ["O", 0.666, 0.6724, 0.5426], ["O", 0.2222, 0.2931, 0.0708], ["O", 0.6709, 0.9324, 0.6177], ["Sc", 0.7248, 0.242, 0.5261], ["Ba", 0.2511, 0.4248, 0.4225], ["O", 0.441, 0.4992, 0.9196], ["Sc", 0.9394, 0.4686, 0.5628], ["Sc", 0.8433, 0.2596, 0.1986], ["Sc", 0.112, 0.1671, 0.1949], ["O", 0.7449, 0.9277, 0.3011], ["Sc", 0.4855, 0.9734, 0.6602], ["Sc", 0.0869, 0.3221, 0.9744], ["O", 0.266, 0.6481, 0.7858], ["Sc", 0.0137, 0.1516, 0.4826], ["O", 0.0424, 0.6135, 0.596], ["O", 0.0563, 0.3329, 0.5551], ["Sc", 0.3353, 0.1419, 0.9369], ["Sc", 0.0787, 0.5796, 0.7684], ["O", 0.5335, 0.8091, 0.7934], ["O", 0.0055, 0.4541, 0.0835], ["O", 0.5793, 0.587, 0.0938], ["O", 0.1661, 0.5557, 0.2578], ["Sc", 0.0948, 0.8756, 0.1004], ["Sc", 0.3568, 0.7278, 0.5304], ["O", 0.6849, 0.356, 0.9155], ["O", 0.5682, 0.9326, 0.1261], ["Ba", 0.8267, 0.5588, 0.9844], ["O", 0.0174, 0.9649, 0.4564], ["Sc", 0.6073, 0.1985, 0.871], ["Sc", 0.9307, 0.8975, 0.3221], ["Sc", 0.5403, 0.6536, 0.9318], ["Ba", 0.244, 0.5639, 0.0315], ["Sc", 0.5096, 0.5914, 0.2632], ["Sc", 0.3179, 0.8173, 0.8445], ["O", 0.4759, 0.2403, 0.0111], ["O", 0.1955, 0.7856, 0.4734], ["O", 0.1655, 0.8958, 0.9239], ["Sc", 0.598, 0.9146, 0.9362], ["Sc", 0.5578, 0.4056, 0.048], ["O", 0.0174, 0.6731, 0.9054], ["O", 0.9809, 0.2213, 0.3148], ["Sc", 0.0239, 0.7931, 0.5491], ["O", 0.1569, 0.4253, 0.8301], ["O", 0.5374, 0.4202, 0.7062], ["O", 0.923, 0.9007, 0.0266], ["O", 0.834, 0.8369, 0.7479], ["Ba", 0.2973, 0.0213, 0.4272], ["O", 0.4753, 0.8567, 0.5071], ["O", 0.7282, 0.2075, 0.3427], ["O", 0.368, 0.653, 0.3619], ["O", 0.6753, 0.5957, 0.7994], ["Sc", 0.9756, 0.8386, 0.8566], ["O", 0.6143, 0.733, 0.3103], ["O", 0.2575, 0.8339, 0.1849], ["Sc", 0.1563, 0.2818, 0.6971], ["Sc", 0.7236, 0.4223, 0.7529], ["O", 0.8221, 0.658, 0.203], ["O", 0.4086, 0.5691, 0.5861], ["O", 0.7004, 0.3669, 0.1644], ["O", 0.9146, 0.5149, 0.3824], ["O", 0.1786, 0.1753, 0.8462]]}, "run_times": ["r²SCAN and HSE06 on the channel's crystal in our DFT code (4 atoms): 11 s on 16 vCPUs (Intel Xeon).", "melt and quench of the insulator on the channel with PET-MAD, 10 runs (287 atoms): 832 to 2,219 s each on 16 vCPUs (AMD EPYC, Intel Xeon).", "r²SCAN relaxation of the stack in our DFT code, 10 runs (377 atoms): 445 to 1,213 s each on 16 vCPUs (AMD EPYC, Intel Xeon).", "melt, quench and vibrations of the glass with PET-MAD, on its energy's gradient, 6 runs (103 atoms): 3,689 to 4,053 s each on 4 vCPUs (AMD EPYC).", "r²SCAN relaxation of the glass in our DFT code, 6 runs (103 atoms): 90 to 482 s each on 16 vCPUs (AMD EPYC, Intel Xeon).", "levels of the glass in our DFT code, once with HSE06 and twice with dielectric-dependent PBE0, 6 runs (103 atoms): 260 to 535 s each on 16 vCPUs (AMD EPYC, Intel Xeon)."]}